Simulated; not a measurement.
{"material": "amorphous In₄₆Zn₃₃Sn₂₁ oxide", "family": "amorphous oxide semiconductors", "design": {"base": "In", "second": "Sn", "second_percent": 21, "third": "Zn", "third_percent": 33, "fourth": null, "fourth_percent": 0}, "nominal_atomic_percent": {"In": 18.85, "O": 59.02, "Sn": 8.61, "Zn": 13.52}, "method": "One cell of this glass, which learned potentials quenched from the melt and DFT then relaxed. One cell's values scatter about the glass's. Springs kept the hot anions from pairing. So fast a quench leaves more disorder than a real glass has, and the composition may really crystallise or unmix. VASP then calculated the cells in r²SCAN+rVV10 at one k-point, without spin. A cell counts as relaxed if no force is over 0.15 eV/Å. A learned potential proposes how the ions follow a strain or a field, and directions in which it slides are pinned. That can leave one cell's modulus a fifth too high. The moduli are Voigt's averages, an upper bound. Neighbours are counted within 1.32 times the cation's usual distance to its three nearest anions, and their means are over the cations. The mean bond length averages each kind of bond's median. The formation energy is from the elements' crystals and molecules, whose runs had their own cutoff and k-meshes, with no correction. The electrons' responses are plain r²SCAN's. ε∞ is from our DFT code, by perturbation theory on a 3×3×3 mesh, with the cells as VASP had relaxed them. The ions' part of κ is VASP's, with Born charges from a finite field at one k-point. The spectrum is VASP's, of independent electrons on a 3×3×3 mesh, with the empty bands raised by HSE06's shift. Tauc's line is fitted where α is 30,000 to 200,000 per cm, and no gap is given where it ends well below the cells' lowest transitions. The index is at 633 nm, from our DFT code's ε∞, with that spectrum's dispersion.", "check_against_measurements": {"summary": "Against measurements on dense films and bulk glasses of oxides and oxynitrides, this method's mean error, and its root-mean-square error in a change, were: density 1% low and 5% (45 cases); Young's modulus 18% low and 21% (29 cases); index 1% high and 3% (34 cases); dielectric constant κ 3% low and 37% (76 cases); Tauc gap 13% low and 23% (31 cases, and 1 with no value). Over amorphous materials of all sorts, they were 1% high and 2% for 50 bond lengths, and 1% high and 13% for 53 coordination numbers. No formation energy or thermal conductivity was compared. Those cases had ε∞ from VASP's finite field at one k-point, so the index and κ with our DFT code's ε∞ haven't been compared with measurements.", "properties": {"density": {"bar": "met", "least_change_taken_as_resolved": "12%"}, "Young's modulus": {"bar": "missed, with an error in a change of 21% (23% among films), against a bar of 11% and 64% for predicting no change", "least_change_taken_as_resolved": "26%"}, "refractive index": {"bar": "missed, with an error in a change of 4.1% among films, against a bar of 3.5% and 19% for predicting no change", "least_change_taken_as_resolved": "7%"}, "dielectric constant κ": {"bar": "missed, with an error in a change of 37% (45% among films), against a bar of 15% and 90% for predicting no change", "least_change_taken_as_resolved": "57%"}, "mean bond length": {"bar": "missed, with an error in a change of 2.7% among films, against a bar of 2% and 22% for predicting no change", "least_change_taken_as_resolved": "4%"}, "mean coordination number": {"bar": "missed, with an error in a change of 13% (15% among films), against a bar of 10% and 69% for predicting no change", "least_change_taken_as_resolved": "17%"}}}, "atoms_in_the_cell": {"In": 20, "O": 60, "Sn": 8, "Zn": 14}, "density_g_per_cm3": 6.613, "youngs_modulus_gpa": 110.209, "mean_coordination": 5.286, "mean_bond_length_angstrom": 2.096, "formation_energy_ev_per_atom": -1.72, "static_dielectric_constant": 15.712, "refractive_index": 2.192, "bulk_modulus_gpa": 110.477, "shear_modulus_gpa": 41.316, "electronic_dielectric_constant": 4.503, "hse06_gap_between_levels_at_gamma_ev": 2.248, "failures": [], "structure_from_the_learned_potential": {"cubic_cell_side_angstrom": 10.911, "positions_angstrom": {"In": [[2.838, 8.446, 4.034], [0.802, 8.811, 8.043], [8.886, 5.277, 3.765], [5.743, 1.181, 8.039], [0.647, 6.788, 5.802], [0.345, 10.767, 5.434], [2.603, 8.205, 0.442], [9.271, 4.537, 6.773], [4.147, 5.392, 10.364], [2.672, 4.465, 7.386], [8.536, 10.461, 7.994], [6.475, 2.314, 2.94], [5.556, 7.678, 5.699], [8.807, 8.372, 5.215], [10.421, 10.564, 10.824], [10.261, 2.965, 1.394], [3.186, 2.871, 2.051], [1.397, 5.604, 2.023], [10.847, 8.566, 2.516], [5.041, 10.593, 1.725]], "O": [[6.703, 10.591, 9.186], [9.881, 0.794, 6.794], [4.442, 0.689, 6.489], [4.913, 8.569, 7.646], [2.309, 7.712, 6.799], [2.221, 5.584, 9.18], [1.666, 2.745, 8.063], [3.325, 6.163, 1.284], [8.051, 8.449, 7.333], [0.78, 7.143, 0.743], [1.527, 10.009, 3.878], [7.284, 7.981, 10.214], [4.459, 10.007, 10.702], [9.738, 9.863, 3.942], [1.766, 10.561, 7.124], [6.375, 5.855, 5.587], [9.673, 3.674, 8.576], [4.023, 1.457, 9.23], [10.717, 8.738, 6.127], [4.976, 0.821, 3.507], [9.126, 6.027, 10.381], [1.121, 7.174, 3.673], [6.139, 4.608, 10.724], [1.02, 1.187, 10.181], [3.216, 0.878, 1.298], [2.159, 9.34, 9.58], [1.497, 1.721, 5.245], [7.576, 0.991, 4.087], [6.941, 9.735, 1.913], [8.935, 7.288, 3.02], [10.672, 4.539, 2.903], [7.786, 3.937, 2.771], [0.696, 4.219, 0.319], [7.696, 5.588, 8.106], [6.384, 3.075, 8.689], [3.486, 3.457, 0.058], [6.889, 9.053, 4.819], [6.433, 6.7, 1.891], [9.462, 6.246, 5.523], [4.267, 3.82, 6.088], [4.266, 7.487, 10.044], [3.787, 8.817, 2.154], [9.45, 0.961, 1.422], [10.694, 6.749, 8.184], [4.125, 6.75, 4.267], [2.435, 4.278, 3.457], [4.593, 5.404, 8.175], [1.172, 4.787, 5.924], [4.99, 3.799, 2.769], [7.135, 0.496, 6.601], [4.358, 9.367, 5.125], [1.12, 9.863, 1.151], [9.203, 0.882, 9.522], [9.422, 9.059, 1.053], [8.512, 3.204, 0.281], [7.502, 3.459, 6.191], [9.95, 9.196, 9.163], [1.047, 2.196, 2.547], [6.182, 1.538, 0.92], [9.818, 3.317, 5.082]], "Sn": [[6.025, 4.503, 7.034], [0.812, 3.366, 4.39], [5.891, 10.842, 5.064], [8.832, 7.36, 8.853], [8.027, 4.364, 9.714], [2.804, 0.26, 10.243], [5.651, 8.909, 9.504], [7.803, 8.0, 1.379]], "Zn": [[1.612, 0.342, 2.436], [4.673, 7.045, 2.395], [8.501, 10.744, 2.734], [8.499, 1.824, 5.666], [7.936, 1.319, 0.052], [2.609, 1.491, 6.835], [5.259, 2.666, 10.466], [6.481, 4.807, 1.67], [1.758, 3.167, 9.986], [4.208, 4.78, 4.382], [10.594, 1.928, 8.392], [0.324, 5.86, 10.024], [3.473, 7.116, 8.22], [3.484, 9.761, 6.837]]}}, "structure_relaxed_by_dft": {"cubic_cell_side_angstrom": 10.875, "positions_angstrom": {"In": [[2.836, 8.408, 4.042], [0.798, 8.771, 8.011], [8.815, 5.263, 3.771], [5.734, 1.186, 8.004], [0.634, 6.757, 5.77], [0.345, 10.735, 5.41], [2.598, 8.171, 0.439], [9.276, 4.508, 6.761], [4.133, 5.378, 10.324], [2.663, 4.474, 7.356], [8.507, 10.417, 7.959], [6.447, 2.298, 2.927], [5.55, 7.646, 5.691], [8.774, 8.342, 5.187], [10.381, 10.538, 10.784], [10.192, 2.972, 1.408], [3.173, 2.873, 2.041], [1.379, 5.584, 2.022], [10.827, 8.55, 2.513], [5.01, 10.554, 1.72]], "O": [[6.685, 10.568, 9.17], [9.859, 0.783, 6.778], [4.433, 0.713, 6.455], [4.905, 8.563, 7.619], [2.308, 7.676, 6.745], [2.217, 5.581, 9.153], [1.666, 2.757, 8.03], [3.306, 6.134, 1.286], [7.999, 8.409, 7.301], [0.765, 7.132, 0.75], [1.519, 9.957, 3.856], [7.265, 7.959, 10.184], [4.431, 9.973, 10.665], [9.712, 9.846, 3.933], [1.751, 10.533, 7.114], [6.392, 5.829, 5.537], [9.65, 3.656, 8.57], [4.003, 1.445, 9.18], [10.676, 8.711, 6.105], [4.941, 0.829, 3.495], [9.084, 6.011, 10.368], [1.124, 7.14, 3.663], [6.113, 4.615, 10.675], [1.0, 1.186, 10.115], [3.2, 0.89, 1.286], [2.156, 9.288, 9.532], [1.501, 1.704, 5.221], [7.544, 0.98, 4.073], [6.905, 9.692, 1.901], [8.911, 7.271, 3.026], [10.617, 4.541, 2.911], [7.78, 3.894, 2.752], [0.68, 4.208, 0.332], [7.674, 5.572, 8.073], [6.363, 3.072, 8.663], [3.472, 3.452, 0.051], [6.864, 9.017, 4.786], [6.433, 6.661, 1.911], [9.422, 6.222, 5.516], [4.258, 3.797, 6.07], [4.27, 7.46, 10.018], [3.777, 8.779, 2.155], [9.416, 0.965, 1.418], [10.652, 6.707, 8.147], [4.12, 6.723, 4.273], [2.427, 4.265, 3.456], [4.592, 5.416, 8.126], [1.15, 4.759, 5.914], [4.98, 3.795, 2.752], [7.111, 0.473, 6.577], [4.344, 9.342, 5.12], [1.135, 9.848, 1.124], [9.162, 0.87, 9.484], [9.398, 9.044, 1.056], [8.458, 3.179, 0.278], [7.488, 3.434, 6.175], [9.912, 9.148, 9.134], [1.03, 2.192, 2.539], [6.147, 1.518, 0.915], [9.787, 3.283, 5.067]], "Sn": [[6.017, 4.492, 6.997], [0.807, 3.347, 4.373], [5.868, 10.802, 5.039], [8.796, 7.329, 8.819], [7.992, 4.347, 9.681], [2.781, 0.257, 10.203], [5.636, 8.888, 9.478], [7.788, 7.968, 1.372]], "Zn": [[1.61, 0.349, 2.436], [4.666, 7.003, 2.391], [8.472, 10.705, 2.716], [8.483, 1.801, 5.645], [7.889, 1.29, 0.038], [2.615, 1.503, 6.818], [5.233, 2.648, 10.431], [6.467, 4.773, 1.656], [1.742, 3.172, 9.951], [4.196, 4.76, 4.362], [10.581, 1.906, 8.375], [0.311, 5.839, 9.994], [3.461, 7.12, 8.192], [3.471, 9.753, 6.825]]}}, "run_times": ["r²SCAN response to a field in our DFT code, 4 runs (98 to 102 atoms): 28 to 34 s each on one H100."]}